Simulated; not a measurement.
{"formula": "BaZn2As2", "space_group": "Pnma", "property": "relaxed structure and ground state", "method": {"name": "r²SCAN-L", "program": "VASP 6.6.1", "in_general": "The crystal is relaxed with density functional theory in VASP, a plane-wave PAW code, using r²SCAN-L, a meta-GGA functional that takes the density's Laplacian in place of the orbitals' kinetic energy, with spin. DFT starts from a learned potential's guess (PET-MAD or PET-OMat) where that lies near the starting structure, and from the starting structure too where the guess goes far. A few collinear magnetic orders are tried wherever a moment survives, and the relaxation keeps the starting symmetry unless such an order lowers it. All this is at 0 K, for perfectly ordered crystals, without zero-point energy, spin–orbit coupling, a Hubbard U or long-range dispersion forces. VASP gives the energies, forces and stresses, and our own optimiser moves the atoms and the cell, with the stress corrected for the finite cutoff. With moments it converges badly in VASP at these settings. In our tests on 16 small magnets a tenth of its runs failed, and only four crystals had a result after four or more hours on 16 CPUs. Four elements that it doesn't take here converged in it to energies that seem too low by over 0.1 eV per atom, and a compound could do the same.", "caveats": ["In our tests this functional took one or more elements, which it isn't run on, to energies that seem too low by over 0.1 eV per atom. A compound could do the same."]}, "structure": {"cell": {"a": 10.071, "b": 4.267, "c": 10.911}, "sites": [["Ba", "4c", 0.2476, 0.25, 0.3264], ["Zn", "4c", 0.0486, 0.25, 0.6177], ["Zn", "4c", 0.0996, 0.25, 0.0507], ["As", "4c", 0.3507, 0.25, 0.0396], ["As", "4c", 0.4788, 0.25, 0.6593]], "relaxed_in": "r²SCAN-L", "starting_structure": "a measured one from the Crystallography Open Database", "before_relaxation": {"space_group": "Pnma", "cell": {"a": 10.01, "b": 4.246, "c": 10.91}, "sites": [["Ba", "4c", 0.2465, 0.25, 0.3248], ["Zn", "4c", 0.0498, 0.25, 0.6154], ["Zn", "4c", 0.0964, 0.25, 0.05], ["As", "4c", 0.348, 0.25, 0.0386], ["As", "4c", 0.4792, 0.25, 0.6618]]}}, "values": {"volume_Å3_per_atom": 23.44, "density_g_per_cm3": 5.92, "formation_energy_eV_per_atom": -0.785, "band_gap_eV": 0.51, "least_direct_gap_eV": 0.51, "magnetic_order": "none"}, "measured": ["Measured at an unlisted temperature: a = 10.010 Å, b = 4.246 Å and c = 10.910 Å (Zeitschrift für Naturforschung B 33, 151, 1978; COD 7221354). The relaxed volume is 1.1% larger. In the measured cell, the relaxed fractional coordinates put every atom within 0.04 Å of its measured place."], "notes_on_the_results": {"notes": ["Relaxed BaZn₂As₂: space group Pnma, 20 atoms in the primitive cell, 23.44 Å³ per atom, 5.92 g/cm³", "Neighbours: Ba has 7 As at 3.30 to 3.62 Å and 3 Zn (1 at 3.36 and 2 at 3.59 Å) [2 more As at 4.26 to 4.31 Å]. Zn1 has 4 As (2 at 2.51, 1 at 2.53 and 1 at 2.63 Å) [ZnAs₄, with angles of 95, 115 and 116°]. Zn2 has 4 As (1 at 2.53, 2 at 2.56 and 1 at 2.59 Å) and 2 Zn at 3.13 Å [ZnAs₄ tetrahedron, angles 105 to 115°]. As1 has 4 Zn (2 at 2.51, 1 at 2.53 and 1 at 2.63 Å) and 3 Ba (1 at 3.30 and 2 at 3.31 Å). As2 has 4 Zn (1 at 2.53, 2 at 2.56 and 1 at 2.59 Å) and 4 Ba (2 at 3.49 and 2 at 3.62 Å).", "Formation energy: −0.785 eV per atom, from bcc Ba (space group Im-3m), hcp Zn (space group P6_3/mmc) and grey As (space group R-3m).", "Magnetism: no moments survive from a start with parallel spins.", "Band gap (r²SCAN-L): 0.51 eV, direct, at Γ."]}, "run_times": {"this_calculation": ["VASP, r²SCAN-L single point (20 atoms, 12 k-points, spin-polarised, light settings): 18 min on 4 vCPUs (AMD EPYC).", "VASP, r²SCAN-L single point, 2 runs (20 atoms): 12 min (40 k-points) and 47 min (48 k-points) on 16 vCPUs (AMD EPYC).", "The learned potential PET-OMat, finite-difference Hessian to precondition DFT's relaxation (20 atoms): 8 s on 4 vCPUs (Intel Xeon).", "VASP, r²SCAN-L relaxation (20 atoms, 24 k-points, 9 steps): 2.1 h on 16 vCPUs (AMD EPYC).", "VASP, r²SCAN-L single point with band energies (20 atoms, 40 k-points, bands at 88 k-points): 35 min on 16 vCPUs (AMD EPYC).", "Together these used 60 vCPU-hours."]}}